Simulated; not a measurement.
{"material": "amorphous Ge₂₆Se₆₅Te₉", "family": "selector and phase-change alloys", "design": {"base": "Se", "second": "Te", "second_percent": 9, "third": "Ge", "third_percent": 26, "fourth": null, "fourth_percent": 0}, "nominal_atomic_percent": {"Ge": 26.0, "Se": 65.0, "Te": 9.0}, "method": "A learned potential (a NEP) cooled 6 melts of about 100 atoms (starting temperature 1200 K) at 0.7 K/ps, under 0.3 GPa, and another, PET-MAD, annealed them. r²SCAN+rVV10 then relaxed each glass's atoms and volume at 0 K. The melts were cooled under a load, which was chosen to bring six trial glasses near their measured densities. So fast a quench leaves more disorder than a real glass has, and the composition may really crystallise or unmix. VASP then calculated the cells in r²SCAN+rVV10 at one k-point, without spin. A cell counts as relaxed if no force is over 0.15 eV/Å. A learned potential proposes how the ions follow a strain or a field, and directions in which it slides are pinned. That can leave one cell's modulus a fifth too high. The moduli are Voigt's averages, an upper bound. Neighbours are counted within 0.4 Å of the sum of their covalent radii but not across four-membered rings, and their means are over the atoms. The mean bond length averages each kind of bond's median. The formation energy is from the elements' crystals and molecules, whose runs had their own cutoff and k-meshes, with no correction. The electrons' responses are plain r²SCAN's. The spectrum is of independent electrons on a finer mesh, with the empty bands raised by HSE06's shift. Tauc's line is fitted where α is 100,000 to 400,000 per cm. The index is at 1550 nm, from that spectrum alone. The index leaves out the defects' absorption, below the Tauc gap or under 0.25 eV in r²SCAN. A nearly gapless cell's index can be a fifth from the others'.", "check_against_measurements": {"summary": "Against measurements on chalcogenide films and glasses, this method's mean error, and its root-mean-square error in a change, were: density 3% low and 4% (32 cases, and 1 with no value); Young's modulus 14% low and 20% (32 cases); index 7% high and 11% (18 cases); dielectric constant κ 4% high and 24% (8 cases, and 2 with no value); Tauc gap 22% low and 29% (27 cases). Over amorphous materials of all sorts, they were 1% high and 2% for 50 bond lengths, and 1% high and 13% for 53 coordination numbers. Between like materials the Tauc gap did no better than predicting no change. There were too few cases to judge dielectric constant κ. No formation energy or thermal conductivity was compared.", "properties": {"density": {"bar": "met", "least_change_taken_as_resolved": "10%"}, "Young's modulus": {"bar": "missed, with an error in a change of 20%, against a bar of 13% and 44% for predicting no change", "least_change_taken_as_resolved": "22%"}, "refractive index": {"bar": "missed, with an error in a change of 11%, against a bar of 3.5% and 22% for predicting no change", "least_change_taken_as_resolved": "13%"}, "mean bond length": {"bar": "missed, with an error in a change of 2.7% among films, against a bar of 2% and 22% for predicting no change", "least_change_taken_as_resolved": "4%"}, "mean coordination number": {"bar": "missed, with an error in a change of 13% (15% among films), against a bar of 10% and 69% for predicting no change", "least_change_taken_as_resolved": "17%"}}, "failed": {"Tauc gap, between like materials": "an error in a change of 29%, against a bar of 9% and 24% for predicting no change"}}, "remarks": ["Tauc's line is fitted to the cells' mean r²SCAN spectrum of independent electrons, raised by that much, where α is 100,000 to 400,000 cm⁻¹."], "density_g_per_cm3": {"mean": 4.294, "standard_error": 0.026, "cells": 6}, "youngs_modulus_gpa": {"mean": 13.0, "standard_error": 1.079, "cells": 6}, "refractive_index": {"mean": 2.583, "standard_error": 0.032, "cells": 4}, "static_dielectric_constant": {"mean": 9.866, "standard_error": 0.189, "cells": 3}, "tauc_gap_ev": {"mean": 1.46, "standard_error": 0.05, "cells": 4}, "mean_coordination": {"mean": 2.537, "standard_error": 0.008, "cells": 6}, "mean_bond_length_angstrom": {"mean": 2.407, "standard_error": 0.001, "cells": 6}, "formation_energy_ev_per_atom": {"mean": -0.142, "standard_error": 0.004, "cells": 6}, "reuss_lower_bound_on_youngs_modulus_gpa": 9.371, "neighbours": {"Ge": {"Ge": {"number": 0.026, "median_distance_angstrom": 2.492}, "Se": {"number": 3.846, "median_distance_angstrom": 2.38}, "Te": {"number": 0.115, "median_distance_angstrom": 2.598}}, "Se": {"Ge": {"number": 1.538, "median_distance_angstrom": 2.38}, "Se": {"number": 0.282, "median_distance_angstrom": 2.359}, "Te": {"number": 0.192, "median_distance_angstrom": 2.554}}, "Te": {"Ge": {"number": 0.333, "median_distance_angstrom": 2.598}, "Se": {"number": 1.389, "median_distance_angstrom": 2.554}, "Te": {"number": 0.407, "median_distance_angstrom": 2.796}}}, "spectrum": {"note": "Near and below the gap it includes the defect states that so fast a quench leaves.", "photon_energy_ev": [0.5, 1.0, 1.5, 2.0, 2.5, 3.0, 3.5, 4.0, 4.5], "epsilon_2": [0.0, 0.034, 0.334, 1.438, 3.475, 4.947, 6.292, 6.103, 5.729]}, "notes_on_the_results": {"remarks": ["Cell 4 gave no response to a field. The electrons didn't reach self-consistency.", "HSE06's highest filled and lowest empty levels at Γ, which may be a defect's, lie 1.20, 1.23, 0.73, 1.74 eV apart in the cells. It puts the six levels on each side of the gap 0.55 eV further apart, on average, than r²SCAN does.", "The cells' own indices are 2.613, 2.629, 2.603, 2.486, and those cells' mean density is 4.289 g/cm³."]}, "run_times": ["melt and quench on a learned NEP in LAMMPS, and an anneal on PET-MAD-S 1.6, 6 runs (100 atoms): 822 to 862 s each on 4 vCPUs (Intel Xeon).", "r²SCAN+rVV10 relaxation in VASP, 6 runs (100 atoms): 465 to 1,928 s each on 16 vCPUs (AMD EPYC).", "r²SCAN response to a field in VASP, 3 runs (100 atoms): 2,319 to 4,218 s each on 16 vCPUs (AMD EPYC).", "r²SCAN+rVV10 force constants in VASP, 3 runs (100 atoms): 504 to 1,099 s each on 16 vCPUs (AMD EPYC, Intel Xeon).", "r²SCAN+rVV10 elastic constants in VASP, 6 runs (100 atoms): 1,022 to 1,694 s each on 16 vCPUs (AMD EPYC, Intel Xeon).", "HSE06 levels in VASP, 4 runs (100 atoms): 189 to 341 s each on 16 vCPUs (AMD EPYC, Intel Xeon).", "r²SCAN optical spectrum in VASP, 4 runs (100 atoms): 625 to 763 s each on 16 vCPUs (AMD EPYC).", "r²SCAN response to a field in VASP, with no result: 6,565 s on 16 vCPUs (AMD EPYC)."]}